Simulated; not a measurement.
{"formula": "CrRh2Pd", "space_group": "P4/mmm", "property": "magnetocrystalline anisotropy and orbital moments", "method": {"name": "r²SCAN with spin–orbit coupling, in the projected form, by second variation, summed by tetrahedra", "program": "dft", "known_error": "On 20 ferromagnetic metals in our tests, given their measured structures and orders, it had the measured easy direction for 16 and the anisotropy constant within a factor of two for 10, but another order can reverse its sign. r²SCAN has no unique form for spins that can tilt. On 60 random magnets with small cells, in the DFT code but with smearing, older PAW data and coarser k-meshes, the spin–orbit part in its multicollinear form, which we trust less, differed from the projected form's by a median of 21%, and had the other sign for 6. In the projected form, second variation came within 10% of self-consistent runs for 56 of the 58 of those that had both."}, "notes": ["In the calculated order, spins are opposed in all of the Cr–Cr pairs at 2.70 Å and in none at 3.81 Å. The real crystal's pattern can be another.", "The anisotropy is for 0 K, and includes the dipolar energy. We haven't tested the orbital moments against measurements.", "The remaining notes are on the crystal's structure and ground state.", "r²SCAN puts the magnetic metals Cr, Fe and Co too low in energy beside many of their compounds, so one that has been made can seem unstable, most of all where that element is among its competing phases.", "r²SCAN can give a metal moments that are too large, or that the real one lacks, and can choose the wrong order."], "values": {"anisotropy_constant_MJ_per_m3": -0.76, "anisotropy_energy_meV_per_magnetic_atom": -0.26, "easy_plane_at_right_angles_to": "c", "direction_is_clear_of_the_k_point_error": true, "orbital_moments_μB": {"spins along c": {"Cr": 0.004}, "spins along a": {"Cr": 0.018}}}, "structure": {"cell": {"a": 2.695, "c": 7.618}, "sites": [["Cr", "1a", 0, 0, 0], ["Rh", "2h", 0.5, 0.5, 0.2344], ["Pd", "1b", 0, 0, 0.5]], "relaxed_in": "r²SCAN", "starting_structure": "a calculated one from the Alexandria database"}, "ground_state": {"method": "r²SCAN", "program": "dft", "energy_above_hull_meV_per_atom": 64, "magnetic_order": "antiferromagnetic"}, "notes_on_the_results": {"notes": ["Spin–orbit coupling is added to the collinear state by second variation. In r²SCAN the spin moments within atomic spheres are Cr ±2.54 μB.", "The spins lie in the plane at right angles to c. Along c they cost 0.262 meV per magnetic atom more, so K = −0.76 MJ/m³, to within about 0.06 from the k-points and how they are summed.", "In meV per magnetic atom, the energy along a less that along c is made of −0.263 from spin–orbit coupling in second variation with smearing, −0.039 from removing the smearing and +0.040 from the dipolar fields between the atoms (without a sample's shape). Half the change in each element's spin–orbit energy is Cr +0.069, Rh −0.404, Pd +0.078. That splits what two elements cause together equally between them, and would add up to the first part if second order were exact.", "Orbital moments are means over a site's atoms, projected on orthogonalised (Löwdin) atomic orbitals, in second variation, and positive where parallel to the atom's spin.", "The dipolar part is summed over the spin density of the run without spin–orbit coupling. It leaves out each atom's field on itself, taking an atom to be all the points that lie nearest to it.", "In its projected form, r²SCAN sees the spin density only along the direction that is being tested, so a tilt of the spins away from that direction has no exchange field.", "The finest k-mesh has 11,664 points. The directions' energies are summed on it by tetrahedra, which have no smearing but converge more slowly with the k-mesh. The density, the spin and orbital moments and the elements' shares have a Gaussian smearing of 0.1 eV. The PAW data and the cutoff, of 528 eV, are the defaults of the DFT code."]}, "run_times": {"this_property": ["r²SCAN single point (8 atoms, 432 k-points, spin-polarised): 17 s on 4 vCPUs (Intel Xeon).", "NumPy and SciPy, dipolar sum over the spin density: 3 s on 4 vCPUs (Intel Xeon).", "r²SCAN single point with force-theorem magnetic anisotropy, continued from the converged state, 2 runs (8 atoms, 432 k-points, spin-polarised): 2.7 min (3,456-point k-mesh for the non-self-consistent bands) and 5.8 min (11,664-point k-mesh for the non-self-consistent bands) on 4 vCPUs (Intel Xeon).", "Together these used 35 vCPU-minutes."]}}